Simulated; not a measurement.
{"series": "A vacancy on N's site in different crystals, at a charge of +3, as a scatterer of heat", "what_changes": "the host, in order of its own conductivity", "about": "These values are gathered from the members' own records, and the series may have further members that aren't given here. A pair of members is compared in the methods that have both. The methods disagree on it if two put it in opposite orders, each by more than any stated margin, and it's otherwise too close to tell if one is within that margin. Signs are counted likewise. A percentage is null where the mean size is within the margin. Agreement between methods doesn't show that they're right.", "quantities": [{"quantity": "the thermal resistivity that 1e20 defects per cm³ add at 300 K, in m K/kW", "methods_and_checks": ["Each value is from VASP's force constants in that method, our T-matrix for one defect, and phono3py's Boltzmann equation, with our own sum over the three lowest branches. HSE06 and PBEsol take part of their force constants from r²SCAN, so the three aren't independent. Scattering by free carriers is left out, and for dopants that give them the measured added resistivity is typically four times r²SCAN's. For other impurities r²SCAN's is typically off by a factor of 1.6, either way. Both missed our pass mark of 1.5. Defects nearly always lower the conductivity, so the tally of signs says little here."], "members": [{"member": "InN", "r²SCAN": 18.4, "HSE06": 16.6, "PBEsol": 19.0}, {"member": "GaN", "r²SCAN": 6.81, "HSE06": 6.46, "PBEsol": 6.87}, {"member": "AlN", "r²SCAN": 4.46, "HSE06": 4.48, "PBEsol": 5.06}, {"member": "cubic BN", "r²SCAN": 1.91, "HSE06": 1.95, "PBEsol": 1.94}], "agreement": {"all methods": {"on_each_member's_sign": {"agree": 4, "disagree": 0}, "on_each_pair's_order": {"agree": 6, "disagree": 0}}, "HSE06 against r²SCAN": {"on_each_member's_sign": {"agree": 4, "disagree": 0}, "on_each_pair's_order": {"agree": 6, "disagree": 0}, "mean_difference": -0.522, "mean_absolute_difference_as_percent_of_the_mean_size": 7.0, "mean_absolute_difference_in_changes_between_members_as_percent_of_their_mean_size": 11.4}, "PBEsol against r²SCAN": {"on_each_member's_sign": {"agree": 4, "disagree": 0}, "on_each_pair's_order": {"agree": 6, "disagree": 0}, "mean_difference": 0.323, "mean_absolute_difference_as_percent_of_the_mean_size": 4.1, "mean_absolute_difference_in_changes_between_members_as_percent_of_their_mean_size": 4.3}}}, {"quantity": "the fall in the conductivity, as a mean over directions, at 300 K with 1e20 defects per cm³, in per cent", "methods_and_checks": ["Each value is from VASP's force constants in that method, our T-matrix for one defect, and phono3py's Boltzmann equation, with our own sum over the three lowest branches. HSE06 and PBEsol take part of their force constants from r²SCAN, so the three aren't independent. Scattering by free carriers is left out, and for dopants that give them the measured added resistivity is typically four times r²SCAN's. For other impurities r²SCAN's is typically off by a factor of 1.6, either way. Both missed our pass mark of 1.5. Defects nearly always lower the conductivity, so the tally of signs says little here."], "members": [{"member": "InN", "r²SCAN": 67.6, "HSE06": 68.0, "PBEsol": 67.4}, {"member": "GaN", "r²SCAN": 61.7, "HSE06": 60.2, "PBEsol": 60.3}, {"member": "AlN", "r²SCAN": 60.2, "HSE06": 60.0, "PBEsol": 60.9}, {"member": "cubic BN", "r²SCAN": 60.1, "HSE06": 63.1, "PBEsol": 62.1}], "agreement": {"margin": 1.0, "all methods": {"on_each_member's_sign": {"agree": 4, "disagree": 0}, "on_each_pair's_order": {"agree": 3, "disagree": 1, "too_close_to_tell": 2}}, "HSE06 against r²SCAN": {"on_each_member's_sign": {"agree": 4, "disagree": 0}, "on_each_pair's_order": {"agree": 3, "disagree": 1, "too_close_to_tell": 2}, "mean_difference": 0.425, "mean_absolute_difference_as_percent_of_the_mean_size": 2.0, "mean_absolute_difference_in_changes_between_members_as_percent_of_their_mean_size": 58.8}, "PBEsol against r²SCAN": {"on_each_member's_sign": {"agree": 4, "disagree": 0}, "on_each_pair's_order": {"agree": 3, "disagree": 1, "too_close_to_tell": 2}, "mean_difference": 0.275, "mean_absolute_difference_as_percent_of_the_mean_size": 1.7, "mean_absolute_difference_in_changes_between_members_as_percent_of_their_mean_size": 46.3}}}]}